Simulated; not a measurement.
{"material": "amorphous SiO₂/largely crystalline HfO₂ with an oxide layer of 50% Ba and 50% Li", "family": "dipole layers between amorphous silica and largely crystalline hafnia", "design": {"dopant": "Li", "codopant": "Ba", "share": 50}, "added_cations_1e14_per_cm2": {"Ba": 3.63, "Li": 3.63}, "method": "Learned potentials made this structure. NEP89 quenched the two films, and PET-MAD relaxed them, and then, with every mass set to 25 u, melted the middle of the stack at 5000 K, held it at 3200 K for 4.5 ps, cooled it to 1400 K in 9 ps and then to 100 K, and relaxed it. r²SCAN at 500 eV (PAW, Γ point, dipole correction) then relaxed it for up to 12 steps, towards 0.12 eV/Å. Atoms tagged 0 stayed where the potentials put them, and those tagged 2 moved as one body. The undoped stacks' and crystalline oxides' values were calculated beforehand in the DFT code, with the same PAW files. A threshold shift is the vacuum step of a blank, which is the same stack with a layer of HfO₂, less this stack's.", "check_against_measurements": "This method missed its check: for six elements, differences between mean shifts were 0.32 V off, where 0.25 was allowed and predicting no change gives 0.44. That supports a large change's direction, and not its size. The other quantities are unchecked. No measured shift was compared for Ba. No measured shift was compared for Li.", "limits": "There is no silicon channel, gate metal or fixed charge, and the layer was put at the interface by hand. The potentials have no explicit long-range electrostatics. PET-MAD's energies favour large dipoles more than r²SCAN's do, so it probably exaggerates differences between layers. The slab's free faces can set its gap. The melt's height is fixed by an assumed volume for each oxide, which the added thickness mostly repeats.", "note": "This is one small glass. Its step scatters from glass to glass by 0.6 to 1.2 V, depending on the layer, so only the mean of many is a prediction. A state's shares are as the DFT code divides it among the atoms, and another division would give other shares.", "zero_of_the_shifts": "The blank only adds HfO₂ to HfO₂, which should shift nothing, yet its vacuum step lies 0.26 ± 0.05 V from that of the stack with no layer, for an unknown cause. So the zero of these shifts is unsure by about that much, and those from the blank were mostly more negative than the measured ones.", "threshold_shift_of_all_cells_V": {"mean": -1.158, "standard_error": 0.077, "cells": 126, "mean_from_the_stack_with_no_layer": -0.893}, "r2SCAN": {"vacuum_step_hafnia_less_silica_eV": -0.483, "slab_gap_eV": 3.977, "highest_filled_state_shares": {"O": 0.95, "Si": 0.0, "Hf": 0.02, "Li": 0.01, "Ba": 0.01}, "lowest_empty_state_shares": {"O": 0.6, "Si": 0.05, "Hf": 0.22, "Li": 0.04, "Ba": 0.1}, "threshold_shift_V": -0.793, "largest_force_left_eV_per_angstrom": 0.247, "dopants": {"Ba": {"effective_coordination_number": 4.78, "oxygen_bond_angstrom": 2.709, "share_of_its_oxygens_on_Si": 0.69, "share_of_its_oxygens_on_Hf": 0.5}, "Li": {"effective_coordination_number": 3.1, "oxygen_bond_angstrom": 1.979, "share_of_its_oxygens_on_Si": 0.54, "share_of_its_oxygens_on_Hf": 0.62}}, "Si_O_Si_bridges": 41, "oxygens_on_one_Si": 14, "O_O_bonds": 0}, "structure_from_the_learned_potentials": {"cell_angstrom": [10.5, 10.5, 29.0], "elements": "O O O O O O Si O Si Si Si O O O O O Si Si Si O O O O O O Si Si Si O O O Si O O O O Si O O O O Si O O O O Si Si O O Si Si O O Si O O O O O Si Si Si Si O O O Si O O O Si O O Hf O O Hf Hf Hf O O O Hf O O O O Hf O O O Hf O O Hf O O O O Hf O Hf O O Hf O O O O O O Hf Hf Hf O Hf Hf O O O Hf Hf O Hf O O O Hf O Hf O O O O O O O O Hf Hf O O Hf Li Li O Ba O Ba Li Li O Ba Ba O O O", "tags": "01000110010010111010110110011101111010000110111101110000110000011010101022221112112112212212212122211122122221112211111112221112121121212122221111111111111111", "positions_angstrom": [[2.609, 7.785, 8.391], [5.654, 4.569, 12.596], [5.663, 5.964, 8.608], [4.306, 8.141, 6.442], [8.296, 1.01, 6.279], [7.385, 6.401, 12.322], [9.216, 3.213, 11.194], [8.242, 5.737, 7.602], [5.286, 4.387, 8.541], [8.972, 5.418, 15.483], [10.488, 8.053, 6.556], [6.395, 3.799, 7.532], [1.383, 0.892, 9.959], [2.153, 3.563, 5.822], [5.326, 3.686, 10.02], [1.093, 9.176, 12.834], [1.258, 7.316, 9.134], [8.825, 5.439, 6.116], [0.234, 8.666, 11.612], [3.838, 4.085, 7.879], [3.783, 1.472, 8.977], [4.912, 6.727, 11.389], [0.274, 1.742, 6.112], [5.889, 2.192, 12.29], [5.655, 0.073, 18.148], [6.728, 1.001, 6.609], [0.624, 3.317, 6.356], [4.817, 1.004, 12.05], [7.416, 8.971, 11.891], [9.341, 1.696, 10.632], [6.477, 1.127, 8.237], [5.179, 0.627, 9.086], [7.563, 5.987, 16.159], [5.462, 0.372, 10.644], [7.679, 3.692, 11.023], [6.797, 8.0, 7.626], [0.922, 4.233, 9.39], [1.538, 8.068, 6.038], [9.853, 0.628, 8.307], [2.889, 5.972, 6.367], [6.051, 10.086, 6.185], [5.741, 6.225, 12.628], [2.116, 3.374, 10.047], [4.785, 4.361, 5.462], [3.35, 1.616, 11.56], [10.066, 4.198, 10.236], [2.672, 1.873, 10.117], [10.282, 0.631, 9.857], [9.567, 6.902, 5.818], [9.361, 6.47, 14.315], [6.944, 0.746, 18.91], [7.983, 7.597, 11.359], [9.976, 4.324, 5.787], [4.895, 9.647, 8.507], [7.15, 6.618, 8.42], [6.222, 2.207, 5.625], [5.398, 6.702, 14.109], [1.328, 8.012, 10.565], [7.487, 4.775, 5.353], [0.604, 3.731, 7.911], [3.409, 4.463, 6.345], [5.507, 8.925, 7.188], [6.265, 3.812, 5.911], [6.136, 3.56, 11.442], [9.962, 9.799, 10.698], [0.049, 7.833, 8.208], [7.796, 7.076, 9.823], [2.859, 7.511, 6.807], [9.604, 7.491, 11.718], [9.984, 9.557, 6.207], [8.611, 3.899, 15.019], [9.77, 0.587, 6.7], [8.878, 3.578, 21.633], [1.885, 8.83, 21.64], [7.129, 10.243, 22.118], [3.629, 1.184, 23.647], [0.192, 4.633, 20.032], [3.548, 0.69, 17.974], [0.241, 5.79, 18.357], [5.38, 2.33, 23.221], [6.527, 7.611, 18.649], [6.63, 2.162, 19.658], [3.634, 8.875, 23.598], [9.681, 2.215, 14.467], [8.953, 6.814, 18.486], [1.882, 6.108, 21.83], [7.131, 6.434, 23.642], [9.409, 9.466, 17.71], [7.13, 4.993, 22.117], [1.881, 3.58, 21.636], [2.411, 9.584, 17.647], [5.383, 3.576, 21.634], [3.63, 10.242, 22.121], [7.063, 4.735, 20.014], [8.88, 8.827, 21.636], [7.234, 5.795, 18.133], [0.132, 6.434, 23.644], [5.379, 0.856, 21.832], [7.131, 1.185, 23.643], [9.697, 3.388, 12.683], [8.638, 3.145, 19.566], [1.603, 4.128, 17.863], [8.879, 2.331, 23.218], [3.632, 3.625, 23.592], [8.318, 1.324, 18.268], [1.883, 7.579, 23.222], [1.881, 0.857, 21.832], [0.13, 1.185, 23.645], [3.632, 6.432, 23.643], [10.324, 1.928, 16.439], [0.361, 7.435, 19.797], [3.488, 4.707, 20.022], [0.13, 10.244, 22.121], [3.631, 4.993, 22.116], [2.052, 8.472, 19.302], [1.852, 6.905, 17.855], [10.317, 0.73, 18.066], [5.15, 3.694, 19.55], [10.386, 2.155, 19.606], [10.332, 5.508, 16.384], [4.539, 10.413, 13.124], [5.381, 7.58, 23.218], [1.881, 2.33, 23.22], [0.13, 8.876, 23.596], [5.278, 8.782, 19.573], [3.622, 10.055, 19.932], [8.723, 0.661, 13.908], [8.88, 0.854, 21.83], [1.767, 3.134, 19.536], [5.379, 8.828, 21.633], [9.216, 8.553, 19.449], [3.776, 2.257, 19.307], [5.381, 6.105, 21.828], [8.727, 4.301, 18.068], [7.128, 8.876, 23.593], [1.208, 2.016, 14.341], [7.131, 3.627, 23.594], [7.258, 10.004, 19.958], [0.128, 3.627, 23.591], [0.13, 4.995, 22.118], [8.881, 7.58, 23.221], [8.881, 6.106, 21.83], [0.219, 9.99, 19.882], [1.908, 2.818, 16.101], [9.081, 5.444, 12.841], [3.417, 5.927, 18.52], [1.384, 5.749, 9.317], [7.56, 8.434, 14.612], [1.733, 1.56, 18.103], [5.266, 4.129, 15.263], [1.843, 0.431, 13.462], [8.226, 0.142, 12.164], [3.822, 7.505, 19.498], [3.77, 8.707, 11.269], [1.724, 6.74, 15.172], [5.435, 4.735, 17.866], [2.714, 4.414, 15.32], [3.654, 1.839, 16.324]]}, "structure_after_r2SCAN": {"cell_angstrom": [10.5, 10.5, 29.0], "elements": "O O O O O O Si O Si Si Si O O O O O Si Si Si O O O O O O Si Si Si O O O Si O O O O Si O O O O Si O O O O Si Si O O Si Si O O Si O O O O O Si Si Si Si O O O Si O O O Si O O Hf O O Hf Hf Hf O O O Hf O O O O Hf O O O Hf O O Hf O O O O Hf O Hf O O Hf O O O O O O Hf Hf Hf O Hf Hf O O O Hf Hf O Hf O O O Hf O Hf O O O O O O O O Hf Hf O O Hf Li Li O Ba O Ba Li Li O Ba Ba O O O", "tags": "01000110010010111010110110011101111010000110111101110000110000011010101022221112112112212212212122211122122221112211111112221112121121212122221111111111111111", "positions_angstrom": [[2.609, 7.785, 8.391], [5.431, 4.674, 12.49], [5.663, 5.964, 8.608], [4.306, 8.141, 6.442], [8.296, 1.01, 6.279], [7.197, 6.396, 12.188], [9.143, 3.292, 11.194], [8.242, 5.737, 7.602], [5.286, 4.387, 8.541], [8.198, 5.526, 15.518], [10.488, 8.053, 6.556], [6.395, 3.799, 7.532], [1.344, 0.916, 10.03], [2.153, 3.563, 5.822], [5.274, 3.67, 9.998], [0.884, 9.164, 12.897], [1.268, 7.331, 9.147], [8.825, 5.439, 6.116], [0.124, 8.667, 11.59], [3.838, 4.085, 7.879], [3.774, 1.44, 9.026], [4.793, 6.835, 11.081], [0.274, 1.742, 6.112], [5.906, 2.29, 12.271], [4.871, 0.156, 18.196], [6.728, 1.001, 6.609], [0.624, 3.317, 6.356], [4.933, 1.024, 12.064], [7.393, 8.979, 11.842], [9.288, 1.75, 10.647], [6.477, 1.127, 8.237], [5.184, 0.603, 9.102], [6.755, 5.933, 16.21], [5.522, 0.384, 10.656], [7.616, 3.815, 10.972], [6.797, 8.0, 7.626], [0.947, 4.228, 9.4], [1.538, 8.068, 6.038], [9.853, 0.628, 8.307], [2.889, 5.972, 6.367], [6.051, 10.086, 6.185], [5.542, 6.323, 12.364], [2.135, 3.354, 10.08], [4.785, 4.361, 5.462], [3.391, 1.507, 11.611], [10.094, 4.186, 10.254], [2.683, 1.842, 10.178], [10.242, 0.681, 9.869], [9.567, 6.902, 5.818], [8.632, 6.664, 14.445], [6.175, 0.866, 18.936], [7.937, 7.581, 11.339], [9.976, 4.324, 5.787], [4.895, 9.647, 8.507], [7.15, 6.618, 8.42], [6.222, 2.207, 5.625], [5.026, 7.012, 13.714], [1.28, 8.074, 10.574], [7.487, 4.775, 5.353], [0.604, 3.731, 7.911], [3.409, 4.463, 6.345], [5.507, 8.925, 7.188], [6.265, 3.812, 5.911], [6.074, 3.649, 11.416], [9.89, 9.847, 10.712], [0.049, 7.833, 8.208], [7.84, 7.091, 9.789], [2.859, 7.511, 6.807], [9.545, 7.471, 11.73], [9.984, 9.557, 6.207], [7.926, 4.077, 14.785], [9.77, 0.587, 6.7], [8.068, 3.682, 21.68], [1.075, 8.933, 21.687], [6.319, 10.347, 22.165], [2.819, 1.287, 23.694], [-0.593, 4.769, 20.064], [2.721, 0.86, 18.141], [-0.547, 5.92, 18.372], [4.57, 2.434, 23.268], [6.054, 7.698, 19.172], [5.827, 2.3, 19.629], [2.824, 8.978, 23.645], [9.139, 2.352, 14.515], [8.228, 6.991, 18.226], [1.072, 6.212, 21.877], [6.321, 6.538, 23.689], [8.609, 9.59, 17.75], [6.32, 5.097, 22.164], [1.071, 3.684, 21.683], [1.189, 9.978, 17.85], [4.574, 3.68, 21.681], [2.82, 10.346, 22.169], [6.277, 4.837, 20.064], [8.07, 8.931, 21.683], [6.52, 5.895, 18.243], [-0.678, 6.538, 23.692], [4.569, 0.96, 21.88], [6.321, 1.288, 23.69], [9.478, 3.479, 12.724], [7.881, 3.195, 19.628], [0.964, 4.416, 17.943], [8.07, 2.435, 23.265], [2.822, 3.729, 23.639], [7.59, 1.405, 18.345], [1.073, 7.682, 23.269], [1.071, 0.961, 21.879], [-0.68, 1.289, 23.692], [2.822, 6.536, 23.69], [9.577, 2.018, 16.479], [-0.511, 7.533, 19.828], [2.71, 4.868, 20.064], [-0.679, 10.348, 22.168], [2.821, 5.097, 22.163], [1.157, 8.608, 19.357], [0.96, 7.156, 17.822], [9.678, 0.778, 18.13], [4.379, 3.86, 19.594], [9.656, 2.267, 19.636], [9.573, 5.416, 16.396], [4.918, 10.47, 13.227], [4.571, 7.684, 23.265], [1.071, 2.434, 23.267], [-0.68, 8.979, 23.643], [4.526, 8.889, 19.616], [2.822, 10.151, 19.972], [8.439, 0.728, 13.792], [8.07, 0.958, 21.877], [0.997, 3.352, 19.598], [4.569, 8.932, 21.68], [8.3, 8.625, 19.433], [3.007, 2.389, 19.427], [4.571, 6.209, 21.875], [7.961, 4.422, 18.176], [6.318, 8.98, 23.64], [0.659, 2.146, 14.479], [6.321, 3.731, 23.641], [6.462, 10.172, 20.025], [-0.682, 3.73, 23.638], [-0.68, 5.098, 22.165], [8.071, 7.684, 23.268], [8.072, 6.21, 21.878], [-0.649, 10.082, 19.964], [1.289, 3.03, 16.208], [8.446, 5.221, 13.112], [2.541, 6.003, 18.411], [1.388, 5.759, 9.36], [6.98, 8.9, 14.437], [1.002, 1.897, 18.118], [4.661, 4.389, 15.239], [0.917, 0.47, 13.661], [8.184, 0.174, 11.983], [3.066, 7.706, 19.23], [3.583, 8.705, 11.832], [0.778, 6.854, 15.167], [4.688, 4.915, 17.908], [2.106, 4.622, 15.41], [2.988, 1.981, 16.473]]}, "run_times": ["melt and quench of 2 cells with the learned potential PET-MAD, 64 runs (158 atoms): 1,966 to 4,964 s each on 4 vCPUs (AMD EPYC, Intel Xeon).", "r²SCAN relaxation, 126 runs (158 atoms): 101 to 1,729 s each on 16 vCPUs (AMD EPYC, Intel Xeon).", "HSE06 single point, 4 runs (158 atoms): 410 to 620 s each on 16 vCPUs (AMD EPYC)."]}